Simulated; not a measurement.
{"formula": "Ru2AlSn", "space_group": "P4/mmm", "property": "Mössbauer parameters", "of": {"nucleus": "99Ru"}, "method": {"name": "r²SCAN", "program": "dft", "known_error": "In our tests its isomer shifts missed 11 measured ones by 0.06 mm/s on average, of a range of 1.9."}, "notes": ["The parameters are for atoms at rest. Velocities are for the γ ray of 89.4 keV. The coupling is eQVzz, for the excited level's tabulated quadrupole moment Q of +231 mb (Stone, IAEA, INDC(NDS)-0833, 2021).", "The isomer shift is against Ru metal, from the density at the nucleus by a straight line that is fitted to the measured shifts of 11 sites. Four of those are complex ions, which we calculated in salts of our own choice. We haven't compared this nucleus's calculated couplings with measured ones.", "Spin–orbit coupling is left out, which can move the gradients at and beside Sn. In our tests it moved some heavy elements' by next to nothing, and Bi's in Bi₂Se₃ by over half."], "structure": {"cell": {"a": 4.368, "c": 3.109}, "sites": [["Ru", "2e", 0, 0.5, 0.5], ["Al", "1a", 0, 0, 0], ["Sn", "1c", 0.5, 0.5, 0]], "relaxed_in": "r²SCAN", "starting_structure": "a calculated one from the Alexandria database"}, "values": {"sites": {"Ru": {"isomer_shift_mm_per_s": -0.63, "quadrupole_coupling_mm_per_s": -0.14, "Vzz_1e21_V_per_m2": -1.82, "asymmetry": 0.19, "Vzz_axis": "at right angles to c"}}}, "ground_state": {"method": "r²SCAN", "program": "dft", "energy_above_hull_meV_per_atom": 21, "magnetic_order": "none"}, "notes_on_the_results": {"notes": ["By Löwdin's projections, Ru's d orbitals hold 7.68 electrons, and dxy + dx²−y² − (dxz + dyz)/2 − dz² is −0.03, with z along the axis of Vzz. These counts move charge from anions to cations, so they compare only between sites with like neighbours, and to about 0.03 electron. A positive imbalance makes Vzz more positive, but uneven p orbitals, which aren't counted, often outweigh it.", "The remaining notes are on the crystal's structure and ground state.", "Another structure of this formula, one built by analogy with a form of Ru₂AlGe, in space group Fm-3m, lies 17 meV per atom below the crystal."]}, "run_times": {"this_property": ["r²SCAN single point with electric field gradients (4 atoms, 16,200 k-points): 6 s on 16 vCPUs (AMD EPYC).", "r²SCAN single point with electric field gradients (4 atoms, 6,422 k-points): 33 s on 4 vCPUs (Intel Xeon).", "r²SCAN single point (4 atoms, 3,388 k-points): 25 s on 4 vCPUs (Intel Xeon).", "Together these used 5.5 vCPU-minutes."]}}